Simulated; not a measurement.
{"material": "amorphous SiO₂/largely crystalline HfO₂ with an oxide layer of 50% La and 50% Tm", "family": "dipole layers between amorphous silica and largely crystalline hafnia", "design": {"dopant": "La", "codopant": "Tm", "share": 50}, "added_cations_1e14_per_cm2": {"La": 3.63, "Tm": 3.63}, "method": "Learned potentials made this structure. NEP89 quenched the two films, and PET-MAD relaxed them, and then, with every mass set to 25 u, melted the middle of the stack at 5000 K, held it at 3200 K for 4.5 ps, cooled it to 1400 K in 9 ps and then to 100 K, and relaxed it. r²SCAN in our DFT code at 500 eV (PAW, Γ point, dipole correction) then relaxed it for up to 12 steps, towards 0.12 eV/Å. Atoms tagged 0 stayed where the potentials put them, and those tagged 2 moved as one body. The undoped stacks' and crystalline oxides' values were calculated beforehand in our DFT code, with the same PAW files. A threshold shift is the vacuum step of a blank, which is the same stack with a layer of HfO₂, less this stack's. The learned potential is poor for open 4f shells, so it melted Lu in place of Tm, and only the DFT relaxation tells the two apart. There Tm is trivalent, with its 4f electrons held in the core, so their levels are left out of the gap.", "check_against_measurements": "This method missed its check: for six elements, differences between mean shifts were 0.32 V off, where 0.25 was allowed and predicting no change gives 0.44. That supports a large change's direction, and not its size. The other quantities are unchecked. No measured shift was compared for Tm.", "limits": "There is no silicon channel, gate metal or fixed charge, and the layer was put at the interface by hand. The potentials have no explicit long-range electrostatics. PET-MAD's energies favour large dipoles more than r²SCAN's do, so it probably exaggerates differences between layers. The slab's free faces can set its gap. The melt's height is fixed by an assumed volume for each oxide, which the added thickness mostly repeats.", "note": "This is one small glass. Its step scatters from glass to glass by 0.6 to 1.2 V, depending on the layer, so only the mean of many is a prediction. A state's shares are as our DFT code divides it among the atoms, and another division would give other shares.", "caution": "Some of these results are doubtful; see the notes after them.", "zero_of_the_shifts": "The blank only adds HfO₂ to HfO₂, which should shift nothing, yet its vacuum step lies 0.26 ± 0.05 V from that of the stack with no layer, for an unknown cause. So the zero of these shifts is unsure by about that much, and those from the blank were mostly more negative than the measured ones.", "threshold_shift_of_all_cells_V": {"mean": -0.441, "standard_error": 0.075, "cells": 128, "mean_from_the_stack_with_no_layer": -0.177}, "r2SCAN": {"vacuum_step_hafnia_less_silica_eV": -1.922, "slab_gap_eV": 3.647, "highest_filled_state_shares": {"O": 0.95, "Si": 0.03, "Hf": 0.0, "La": 0.0, "Tm": 0.01}, "lowest_empty_state_shares": {"O": 0.4, "Si": 0.0, "Hf": 0.6, "La": 0.0, "Tm": 0.0}, "threshold_shift_V": 0.494, "largest_force_left_eV_per_angstrom": 0.463, "dopants": {"La": {"effective_coordination_number": 5.22, "oxygen_bond_angstrom": 2.421, "share_of_its_oxygens_on_Si": 0.48, "share_of_its_oxygens_on_Hf": 0.67}, "Tm": {"effective_coordination_number": 4.61, "oxygen_bond_angstrom": 2.146, "share_of_its_oxygens_on_Si": 0.61, "share_of_its_oxygens_on_Hf": 0.39}}, "Si_O_Si_bridges": 38, "oxygens_on_one_Si": 20, "O_O_bonds": 0}, "structure_from_the_learned_potentials": {"cell_angstrom": [10.5, 10.5, 29.0], "elements": "O Si Si Si O O O Si O O O Si Si O Si O Si Si Si O Si O O Si O O O Si Si O O O O O Si O O Si O O Si O O O O Si O O Si O O O O Si O Si O O O Si Si O O Si O O O O O O O O O O O O O O O Hf O O O Hf O O O Hf O O Hf O Hf O O O O Hf O O O Hf O O Hf O O Hf Hf Hf O O O Hf O Hf O O O O O Hf Hf Hf Hf O O O Hf Hf O O Hf O O O Hf Hf Hf O Hf O O O O O La La O O O O Tm Tm La O O O Tm O O Tm O La", "tags": "00111100000110111001000110100110001110100111110011010100111110001101111012212111111212121221211121122221122121122121221212122111122212221121222111111111111111111111", "positions_angstrom": [[3.377, 3.662, 5.694], [4.443, 4.417, 6.678], [7.222, 6.692, 8.882], [7.027, 0.346, 12.676], [7.616, 0.424, 14.232], [8.59, 7.562, 9.126], [4.053, 10.207, 8.142], [3.452, 9.07, 7.14], [10.32, 10.194, 5.507], [0.429, 7.787, 6.79], [9.6, 4.135, 7.005], [2.763, 7.941, 13.694], [4.676, 0.103, 9.57], [0.727, 4.237, 5.05], [10.437, 2.897, 16.897], [4.456, 1.716, 9.621], [9.723, 7.44, 10.279], [1.226, 7.245, 8.139], [0.24, 4.218, 8.124], [6.042, 9.619, 12.593], [5.361, 7.169, 6.622], [0.87, 9.965, 7.962], [9.397, 2.346, 5.016], [8.352, 9.737, 15.217], [0.678, 0.98, 9.963], [4.699, 8.564, 6.235], [7.454, 2.011, 9.8], [9.644, 3.925, 5.418], [10.428, 0.563, 8.637], [9.783, 5.863, 10.788], [8.937, 10.428, 9.015], [4.219, 6.012, 6.555], [7.773, 5.666, 7.65], [6.551, 6.678, 5.63], [2.132, 3.259, 12.023], [1.757, 8.736, 12.678], [10.119, 3.63, 9.464], [0.819, 9.331, 6.462], [4.632, 10.363, 16.631], [2.749, 7.837, 7.977], [1.814, 3.294, 5.896], [6.622, 6.467, 10.357], [3.88, 7.085, 12.911], [6.514, 1.928, 12.343], [1.149, 3.276, 15.893], [6.976, 2.887, 11.068], [6.019, 4.172, 6.285], [0.948, 5.666, 8.235], [7.734, 0.398, 9.942], [6.278, 10.214, 9.64], [9.992, 1.498, 7.384], [9.583, 8.334, 11.571], [1.41, 1.772, 5.486], [4.276, 3.312, 9.713], [2.364, 9.515, 6.011], [7.235, 5.285, 6.14], [7.265, 3.981, 14.408], [2.969, 3.681, 10.627], [0.659, 7.798, 9.564], [9.802, 4.275, 10.886], [3.218, 9.813, 16.076], [4.112, 3.984, 8.202], [5.928, 7.349, 8.15], [10.37, 1.303, 5.802], [8.357, 3.741, 11.514], [2.735, 4.074, 13.263], [1.483, 3.366, 7.494], [8.155, 0.186, 11.508], [3.84, 9.842, 10.701], [0.482, 3.79, 11.92], [5.636, 3.753, 10.641], [8.346, 4.826, 5.024], [10.369, 4.09, 17.999], [3.439, 5.366, 22.166], [10.438, 0.115, 22.163], [8.862, 1.446, 20.251], [6.937, 7.893, 21.976], [4.663, 2.745, 15.215], [6.439, 6.413, 13.275], [3.628, 7.913, 19.817], [8.716, 5.43, 16.296], [1.596, 1.481, 20.218], [3.134, 9.85, 19.455], [10.438, 3.892, 23.552], [0.161, 9.711, 18.895], [8.687, 2.598, 23.923], [1.696, 4.081, 19.974], [1.688, 1.228, 22.446], [7.519, 8.357, 15.305], [5.187, 7.85, 23.931], [3.439, 3.89, 23.548], [5.613, 5.689, 15.868], [5.19, 1.228, 22.446], [3.394, 4.42, 17.16], [1.692, 7.223, 20.156], [3.423, 9.1, 14.659], [3.437, 2.639, 21.962], [7.417, 6.399, 15.014], [5.142, 1.62, 20.353], [1.692, 5.038, 23.982], [3.438, 0.112, 22.16], [8.688, 6.484, 22.463], [1.687, 2.598, 23.916], [9.176, 2.616, 15.989], [5.198, 5.334, 17.782], [8.688, 10.295, 23.98], [10.439, 5.368, 22.17], [6.895, 7.689, 19.892], [10.437, 9.148, 23.558], [1.787, 0.227, 18.341], [5.031, 4.042, 19.521], [5.188, 2.597, 23.918], [10.431, 2.643, 21.964], [10.303, 7.912, 19.804], [5.189, 5.037, 23.981], [8.816, 0.247, 18.602], [10.429, 7.895, 21.977], [8.685, 7.852, 23.938], [8.343, 9.087, 19.523], [6.937, 2.641, 21.963], [6.929, 3.94, 17.881], [8.688, 1.231, 22.448], [6.841, 2.907, 19.727], [5.19, 6.48, 22.459], [6.94, 3.89, 23.551], [6.969, 1.326, 18.431], [6.915, 6.532, 18.262], [9.81, 9.476, 14.659], [8.652, 5.379, 18.25], [3.438, 9.146, 23.555], [6.94, 5.366, 22.168], [1.689, 10.293, 23.976], [0.022, 2.974, 19.894], [5.187, 10.293, 23.977], [1.685, 7.852, 23.93], [8.69, 5.039, 23.984], [3.066, 2.643, 16.27], [3.342, 3.005, 19.936], [6.938, 9.146, 23.557], [3.308, 1.873, 18.208], [1.688, 6.481, 22.46], [6.939, 0.113, 22.163], [3.436, 7.891, 21.974], [8.725, 6.638, 20.311], [2.304, 8.917, 17.126], [8.642, 3.963, 19.856], [9.5, 4.071, 14.096], [6.863, 2.272, 15.922], [2.148, 1.688, 12.281], [0.083, 1.66, 18.022], [2.235, 0.682, 16.22], [8.34, 10.482, 16.667], [10.36, 7.932, 13.447], [5.671, 7.712, 11.849], [1.79, 6.412, 16.974], [3.809, 6.809, 18.146], [5.484, 8.961, 19.431], [9.187, 6.232, 13.893], [5.038, 0.287, 18.656], [1.747, 7.048, 14.653], [5.171, 6.654, 20.422], [1.908, 10.413, 11.296], [10.224, 6.816, 18.164], [4.9, 4.71, 13.684]]}, "structure_after_r2SCAN": {"cell_angstrom": [10.5, 10.5, 29.0], "elements": "O Si Si Si O O O Si O O O Si Si O Si O Si Si Si O Si O O Si O O O Si Si O O O O O Si O O Si O O Si O O O O Si O O Si O O O O Si O Si O O O Si Si O O Si O O O O O O O O O O O O O O O Hf O O O Hf O O O Hf O O Hf O Hf O O O O Hf O O O Hf O O Hf O O Hf Hf Hf O O O Hf O Hf O O O O O Hf Hf Hf Hf O O O Hf Hf O O Hf O O O Hf Hf Hf O Hf O O O O O La La O O O O Tm Tm La O O O Tm O O Tm O La", "tags": "00111100000110111001000110100110001110100111110011010100111110001101111012212111111212121221211121122221122121122121221212122111122212221121222111111111111111111111", "positions_angstrom": [[3.377, 3.662, 5.694], [4.443, 4.417, 6.678], [7.238, 6.706, 8.875], [6.999, 0.62, 12.636], [7.584, 0.824, 14.156], [8.637, 7.535, 9.075], [4.053, 10.207, 8.142], [3.452, 9.07, 7.14], [10.32, 10.194, 5.507], [0.429, 7.787, 6.79], [9.6, 4.135, 7.005], [2.72, 8.241, 13.579], [4.738, 0.137, 9.529], [0.727, 4.237, 5.05], [10.31, 3.483, 16.75], [4.402, 1.734, 9.687], [9.737, 7.488, 10.262], [1.226, 7.245, 8.139], [0.24, 4.218, 8.124], [6.014, 9.905, 12.576], [5.361, 7.169, 6.622], [0.87, 9.965, 7.962], [9.397, 2.346, 5.016], [8.387, 10.217, 15.147], [0.686, 1.084, 9.916], [4.699, 8.564, 6.235], [7.506, 2.106, 9.714], [9.644, 3.925, 5.418], [10.428, 0.563, 8.637], [9.864, 5.933, 10.848], [8.959, 10.428, 9.042], [4.219, 6.012, 6.555], [7.773, 5.666, 7.65], [6.551, 6.678, 5.63], [2.174, 3.306, 12.133], [1.706, 8.97, 12.525], [10.148, 3.662, 9.482], [0.819, 9.331, 6.462], [4.56, 10.864, 16.386], [2.749, 7.837, 7.977], [1.814, 3.294, 5.896], [6.643, 6.569, 10.361], [3.804, 7.344, 12.797], [6.478, 2.152, 12.223], [0.952, 3.932, 15.706], [7.033, 3.034, 10.951], [6.019, 4.172, 6.285], [0.948, 5.666, 8.235], [7.782, 0.505, 9.935], [6.34, 10.288, 9.604], [9.992, 1.498, 7.384], [9.516, 8.472, 11.47], [1.41, 1.772, 5.486], [4.295, 3.362, 9.725], [2.364, 9.515, 6.011], [7.235, 5.285, 6.14], [7.176, 4.408, 14.186], [3.106, 3.79, 10.798], [0.685, 7.816, 9.563], [9.887, 4.342, 10.887], [3.151, 10.336, 15.799], [4.112, 3.984, 8.202], [5.928, 7.349, 8.15], [10.37, 1.303, 5.802], [8.404, 3.847, 11.451], [2.715, 3.969, 13.52], [1.483, 3.366, 7.494], [8.166, 0.384, 11.515], [4.023, 9.751, 10.67], [0.566, 3.879, 11.94], [5.709, 3.871, 10.464], [8.346, 4.826, 5.024], [10.242, 4.677, 17.848], [3.318, 6.015, 21.968], [10.316, 0.764, 21.965], [8.766, 2.051, 20.086], [6.816, 8.543, 21.777], [4.714, 3.287, 15.115], [6.385, 6.93, 13.142], [3.506, 8.514, 19.603], [8.584, 5.89, 16.146], [1.498, 2.104, 20.043], [3.013, 10.452, 19.202], [10.317, 4.541, 23.353], [0.085, 10.313, 18.735], [8.566, 3.248, 23.725], [1.594, 4.684, 19.751], [1.567, 1.878, 22.247], [7.579, 8.831, 15.244], [5.066, 8.5, 23.733], [3.318, 4.54, 23.35], [5.535, 6.176, 15.645], [5.069, 1.877, 22.247], [3.274, 4.968, 16.852], [1.571, 7.824, 19.961], [3.363, 9.466, 14.464], [3.316, 3.289, 21.764], [7.328, 6.914, 14.874], [5.0, 2.213, 20.136], [1.571, 5.688, 23.784], [3.317, 0.762, 21.962], [8.567, 7.133, 22.264], [1.566, 3.247, 23.718], [9.054, 3.121, 15.868], [5.058, 5.861, 17.537], [8.567, 10.944, 23.781], [10.318, 6.017, 21.972], [6.763, 8.281, 19.683], [10.316, 9.797, 23.36], [1.699, 0.788, 18.02], [4.867, 4.625, 19.31], [5.067, 3.246, 23.719], [10.31, 3.293, 21.766], [10.178, 8.51, 19.6], [5.068, 5.687, 23.783], [8.745, 0.823, 18.484], [10.308, 8.544, 21.778], [8.564, 8.501, 23.739], [8.245, 9.674, 19.378], [6.816, 3.291, 21.765], [6.778, 4.503, 17.704], [8.566, 1.881, 22.25], [6.693, 3.502, 19.52], [5.069, 7.129, 22.261], [6.818, 4.54, 23.352], [6.877, 1.898, 18.254], [6.765, 7.103, 18.067], [9.844, 10.016, 14.554], [8.501, 5.953, 18.087], [3.317, 9.796, 23.356], [6.819, 6.016, 21.969], [1.568, 10.943, 23.778], [-0.079, 3.574, 19.716], [5.066, 10.943, 23.779], [1.564, 8.501, 23.731], [8.569, 5.689, 23.785], [2.914, 3.25, 15.786], [3.193, 3.537, 19.684], [6.817, 9.795, 23.359], [3.128, 2.454, 17.894], [1.567, 7.13, 22.261], [6.818, 0.763, 21.965], [3.315, 8.541, 21.776], [8.59, 7.24, 20.127], [2.17, 9.546, 16.878], [8.499, 4.547, 19.674], [9.415, 4.547, 13.972], [6.789, 2.682, 15.78], [2.193, 1.724, 12.25], [0.015, 2.246, 17.844], [2.226, 1.254, 15.82], [8.309, 10.984, 16.568], [10.302, 8.359, 13.389], [5.544, 8.097, 11.605], [1.644, 6.848, 16.879], [3.674, 7.345, 17.966], [5.362, 9.555, 19.209], [9.106, 6.696, 13.805], [4.908, 0.873, 18.407], [1.681, 7.402, 14.549], [5.048, 7.278, 20.237], [2.046, 10.523, 11.11], [10.07, 7.396, 17.985], [4.994, 5.097, 13.445]]}, "notes_on_the_results": {"known_limit": "Where our DFT code holds a lanthanide's 4f shell in the core, it uses pslibrary's PAW files with an added f projector. That projector was set by agreement with VASP, so a repeat in VASP isn't wholly independent. "}, "run_times": ["melt and quench of 2 cells with the learned potential PET-MAD, 64 runs (164 atoms): 2,121 to 5,505 s each on 4 vCPUs (AMD EPYC, Intel Xeon).", "r²SCAN relaxation in our DFT code, 128 runs (164 atoms): 119 to 1,366 s each on 16 vCPUs (AMD EPYC, Intel Xeon).", "HSE06 single point in our DFT code, 4 runs (164 atoms): 464 to 1,400 s each on 16 vCPUs (AMD EPYC, Intel Xeon)."]}